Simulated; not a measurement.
{"formula": "Cu7Mn11O24", "space_group": "C2/m", "property": "orbital make-up of the electronic states", "method": {"name": "r²SCAN+U (U = 3 eV on Cu and 1.7 eV on Mn), with Löwdin's projections of the states", "program": "our DFT code", "known_error": "In our tests on eleven compounds of Cr to Ni, VASP's U, which acts on other orbitals than our DFT code's, gave the d states 1 to 9 points more of the valence edge, in one made the lowest empty state another band's, and moved the d states' centre up by up to 0.4 eV and the anion's p down by up to 0.6 in the five where those were compared, while another choice of orbitals often changes a share by 10 to 60% of itself."}, "notes": ["Our DFT code projects the states on free atoms' orbitals, made orthogonal by Löwdin's method, and our own script averages over energy, so counts and shares are approximate.", "A shell's centre is the mean energy of the middle 80% of its filled states, over all its element's atoms, and its marks are the means around their 10% and 90% points. Its count includes its share of the bonds, so a formally empty shell has one too.", "What a shell has below the lowest energy that is counted, as in the 2s bands of N, O and F, is left out, so its count can be short.", "Energies are from the valence-band top, and states are counted down to −12 eV. A shell may have gaps between its marks, so its centre is a mean and needn't be a level. Weight in a distant band can pull a mark far out, and the centre too.", "The U lowers the filled states of the shell that it acts on and raises the empty ones, so these figures depend on its size.", "The shares of the highest filled and the lowest empty state are means over any states that are degenerate with them. Those within 0.3 eV can differ, since a flatter band nearby can outweigh that state.", "The rest of the states lies in shells that aren't named, such as most elements' outer s, or in no orbital, as between the atoms. Most metals' empty p shells aren't projected on, so their neighbours' counts and shares take in part of that weight.", "The remaining notes are on the crystal's structure and ground state.", "In our tests on ten oxides and oxychlorides of divalent Cu, the gap in r²SCAN with a U missed measured ones by 0.4 eV on average, and was from 1.0 too narrow to 0.4 too wide.", "r²SCAN+U can choose the wrong magnetic order, or give one to a crystal that really has none.", "Where Cu is beyond divalent, the gap and the moments can be false: r²SCAN with a U gave both to LaCuO₃, whose films are paramagnetic metals (Wang et al., arXiv:2504.07369, 2025)."], "caution": "The crystal's structure or ground state is in some doubt; see the notes after the results.", "structure": {"cell": {"a": 10.115, "b": 17.859, "c": 6.037, "beta": 126.71}, "sites": [["Cu", "2a", 0, 0, 0], ["Cu", "4i", 0.3663, 0, 0.6007], ["Cu", "8j", 0.1233, 0.1664, 0.3626], ["Mn", "2c", 0, 0, 0.5], ["Mn", "4e", 0.25, 0.25, 0], ["Mn", "4g", 0, 0.3365, 0], ["Mn", "4h", 0, 0.3374, 0.5], ["Mn", "8j", 0.2491, 0.0819, 0.9858], ["O", "4i", 0.237, 0, 0.759], ["O", "4i", 0.2421, 0, 0.1914], ["O", "8j", 0.0138, 0.41, 0.7813], ["O", "8j", 0.0171, 0.0753, 0.7421], ["O", "8j", 0.0127, 0.2616, 0.7802], ["O", "8j", 0.2368, 0.339, 0.7779], ["O", "8j", 0.2353, 0.3409, 0.2197]], "relaxed_in": "r²SCAN+U (U = 3 eV on Cu and 1.7 eV on Mn)", "starting_structure": "a calculated one from the Materials Project"}, "values": {"filled_shells": {"Cu 3d": {"electrons_per_atom": 9.6, "centre_eV": -2.04, "lower_mark_eV": -5.0, "upper_mark_eV": -0.8}, "Mn 3d": {"electrons_per_atom": 4.9, "centre_eV": -5.02, "lower_mark_eV": -7.4, "upper_mark_eV": -2.3}, "O 2p": {"electrons_per_atom": 5.0, "centre_eV": -4.9, "lower_mark_eV": -7.0, "upper_mark_eV": -2.1}}, "shares_within_0.3_eV_of_the_valence_band_top_percent": {"O 2p": 43, "Cu 3d": 37, "Mn 3d": 17, "the rest": 2}, "shares_within_0.3_eV_of_the_conduction_band_bottom_percent": {"Mn 3d": 46, "O 2p": 32, "Cu 3d": 12, "the rest": 10}, "shares_of_the_highest_filled_state_percent": {"O 2p": 49, "Cu 3d": 31, "Mn 3d": 18, "the rest": 2}, "shares_of_the_lowest_empty_state_percent": {"Mn 3d": 47, "O 2p": 24, "Cu 3d": 16, "the rest": 12}, "other_spins_edge_below_the_valence_band_top_eV": 0.62, "other_spins_edge_above_the_conduction_band_bottom_eV": 1.14, "top_and_bottom_have_opposite_spins": false}, "ground_state": {"method": "r²SCAN+U", "program": "our DFT code", "energy_above_hull_meV_per_atom": 27, "magnetic_order": "ferrimagnetic", "kind_of_order_is_decided_in_this_method": false}, "notes_on_the_results": {"notes": ["The remaining notes are on the crystal's structure and ground state.", "The magnetic order is undecided, since the lowest states are too close to rank with confidence.", "The electrons with a U may settle in several states, and this is the lowest that a search found in this cell."]}, "run_times": {"this_property": ["Our DFT code, r²SCAN+U single point with density of states (42 atoms, 6×6×6 k-mesh, 10×10×10 k-mesh for the density of states, spin-polarised): 14 min on 16 vCPUs (AMD EPYC)."]}}